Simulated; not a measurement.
{"formula": "SnHCl3", "space_group": "P2_1/c", "property": "Bader charges", "method": {"name": "r²SCAN+rVV10, with Bader's analysis of the density", "program": "our DFT code", "known_error": "In our tests on over 100 crystals, our DFT code's and VASP's mean charges of an element differed by 0.01 e in the median, and by about 0.3 e at most, in perchlorates, where our DFT code's match a calculation with all the electrons."}, "notes": ["Sites are numbered by element in the order of the structure's list, and are given only where an element's atoms differ by 0.05 e or more.", "A Bader charge is not an oxidation state: in a salt it's usually smaller, and in an alloy it also counts how the atoms share the space.", "Our own script averages the atoms' charges, and gives any maximum of the density on a bond between two like atoms of a non-metal or metalloid to those atoms.", "The values leave out spin–orbit coupling.", "The remaining notes are on the crystal's structure and ground state.", "The gap of a halide in r²SCAN+rVV10 is typically 25 to 35% too narrow, by our tests."], "values": {"mean_charges_e": {"Sn": 1.34, "H": 0.37, "Cl": -0.57}, "charges_of_unlike_sites_e": {"Cl1": -0.66, "Cl2": -0.65, "Cl3": -0.39}, "mean_basin_volumes_Å3": {"Sn": 26.0, "H": 4.0, "Cl": 32.3}}, "structure": {"cell": {"a": 8.123, "b": 6.554, "c": 11.079, "beta": 116.42}, "sites": [["Sn", "4e", 0.1273, 0.2517, 0.1168], ["H", "4e", 0.3649, 0.7325, 0.9115], ["Cl", "4e", 0.056, 0.103, 0.3797], ["Cl", "4e", 0.1953, 0.5942, 0.4871], ["Cl", "4e", 0.4412, 0.6554, 0.8403]], "relaxed_in": "r²SCAN+rVV10", "starting_structure": "a calculated one from the Alexandria database"}, "ground_state": {"method": "r²SCAN+rVV10", "program": "our DFT code", "energy_above_hull_meV_per_atom": 30, "magnetic_order": "none"}, "notes_on_the_results": {"notes": ["The basins leave out 4% of the cell, where the density is under 0.001 electrons per bohr³."]}, "run_times": {"this_property": ["Our DFT code, r²SCAN+rVV10 single point with Bader charges (20 atoms, 72 k-points): 17 s on 16 vCPUs (Intel Xeon)."]}}